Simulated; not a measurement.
{"formula": "ScInS2", "space_group": "R3m", "property": "Pockels effect", "method": {"name": "r²SCAN perturbation theory for χ⁽²⁾, the Raman tensors, the Born charges and the vibrations at Γ, in a clamped cell at 0 K and at low optical frequency", "program": "The DFT code, with our own scripts for combining those by Veithen, Gonze and Ghosez's formula", "known_error": "In our tests on three crystals whose gaps in r²SCAN are under 1.5 eV, CdSe's r was 0.9 times the measured one, GaAs's 1.4 times, and CuCl's had the wrong sign."}, "notes": ["r is in Voigt's notation, with x along a and z along c. Symmetry gives the entries that aren't listed, and all change sign in the inverted crystal.", "Each largest value is over all polarisations of the light and directions of the field. The field's sense, which isn't given, is the one that makes r positive, and its parts' signs follow that.", "A field E changes the refractive index n by −n³rE/2."], "caution": "Some of these results are doubtful; see the notes after them.", "values": {"largest_r_pm_per_V": 25.0, "largest_n3r_pm_per_V": 856, "largest_n3r_over_the_permittivity_along_the_field_pm_per_V": 6.83, "of_the_largest_r": {"light_polarised": "along c", "field": "along c", "electrons_part_pm_per_V": 2.34, "ions_part_pm_per_V": 22.7, "clamped_permittivity_along_the_field": 137.0, "vibrations_that_give_most": [{"frequency_cm-1": 50, "part_pm_per_V": 23.3, "kinetic_energy": "49% on S and 45% on In"}]}, "of_the_largest_n3r_over_the_permittivity": {"light_polarised": "at θ = 10° from z and φ = −30° from x", "field": "at θ = 51° from z and φ = 150° from x", "refractive_index": 3.242, "r_pm_per_V": 16.1, "electrons_part_pm_per_V": 1.55, "ions_part_pm_per_V": 14.6, "clamped_permittivity_along_the_field": 80.4, "vibrations_that_give_most": [{"frequency_cm-1": 50, "part_pm_per_V": 14.3, "kinetic_energy": "49% on S and 45% on In"}]}, "r_pm_per_V": {"r33": 25.0, "r13": 6.98, "r22": -5.85, "r51": -2.09}, "electrons_parts_pm_per_V": {"r33": 2.34, "r13": -0.44, "r22": -0.95, "r51": -0.41}, "ions_parts_pm_per_V": {"r33": 22.7, "r13": 7.42, "r22": -4.9, "r51": -1.68}, "refractive_indices_for_light_polarised": {"across c": 3.126, "along c": 3.246}}, "structure": {"cell": {"a": 3.733, "c": 22.582}, "sites": [["Sc", "3a", 0, 0, 0], ["In", "3a", 0, 0, 0.1703], ["S", "3a", 0, 0, 0.396], ["S", "3a", 0, 0, 0.6016]], "relaxed_in": "r²SCAN", "starting_structure": "a calculated one from the Alexandria database"}, "ground_state": {"method": "r²SCAN", "program": "dft", "energy_above_hull_meV_per_atom": 57, "magnetic_order": "none"}, "notes_on_the_results": {"notes": ["The electrons' response keeps r²SCAN's own gap, which is about 0.5 eV on its k-mesh, though a mesh can miss the band edges. The cell is clamped, as above its acoustic resonances, so the part that a piezoelectric strain adds is left out.", "An error of 0.06 eV/Å² in the force constants could change the largest r by up to about 3.08 pm/V.", "The product n³r is largest for about the same light and field as r.", "An error of 0.06 eV/Å² in the force constants could change the r in the largest n³r over the permittivity by up to about 1.94 pm/V.", "The remaining notes are on the crystal's structure and ground state.", "Another structure of this formula, one built by analogy with a form of TlScS₂, in space group P6_3/mmc, lies 15 meV per atom below the crystal.", "At its size, the gap in r²SCAN is typically 20 to 40% too narrow, by our tests, and can be under half the real one."]}, "run_times": {"this_property": ["r²SCAN DFPT Raman tensors and χ⁽²⁾ with their ground state (4 atoms, 6×6×6 k-mesh, 13×13×13 k-mesh for the density and further k-points of its own for the field's response): 86 s on 16 vCPUs (AMD EPYC).", "r²SCAN DFPT Γ-point phonons, permittivity and Born charges with their ground state (4 atoms, 196 k-points, 784-point k-mesh for the density and further k-points of its own for the field's response): 76 s on 4 vCPUs (AMD EPYC).", "r²SCAN DFPT Γ-point phonons with their ground state (4 atoms, 722 k-points): 14 s on 16 vCPUs (AMD EPYC).", "Together these used 32 vCPU-minutes."]}}